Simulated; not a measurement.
{"formula": "LaY3Ru", "space_group": "Cm", "property": "plasma frequency and Fermi velocity", "method": {"name": "r²SCAN", "program": "The DFT code and BoltzTraP2 26.3.1", "known_error": "In our tests on 28 metals, its plasma frequencies missed the measured ones by 13% in the median and were mostly too high, most of all in the magnets Fe and FeSn, at 1.7 and 2.6 times the measured."}, "notes": ["BoltzTraP2 interpolated the bands from 551 irreducible k-points. The sums over the Fermi surface are at 300 K, without spin–orbit coupling. The plasma frequency is Drude's, unscreened. All electrons are taken to have one mean free path λ, which isn't calculated. Correlations that make electrons heavier are left out.", "These are the figures of the magnetic order that is given, and can change much with that order."], "caution": "The crystal's structure or ground state is in some doubt; see the notes after the results.", "structure": {"cell": {"a": 12.226, "b": 3.93, "c": 13.228, "beta": 112.29}, "sites": [["La", "2a", 0, 0, 0], ["La", "2a", 0.0979, 0, 0.2818], ["Y", "2a", 0.1038, 0, 0.6116], ["Y", "2a", 0.2323, 0, 0.8831], ["Y", "2a", 0.4197, 0, 0.3756], ["Y", "2a", 0.4429, 0, 0.7464], ["Y", "2a", 0.7767, 0, 0.1364], ["Y", "2a", 0.7803, 0, 0.516], ["Ru", "2a", 0.4246, 0, 0.1069], ["Ru", "2a", 0.7764, 0, 0.7353]], "relaxed_in": "r²SCAN", "starting_structure": "a calculated one from the Open Quantum Materials Database"}, "values": {"plasma_frequency_eV": 1.7, "rms_fermi_velocity_1e5_m_per_s": 1.96, "resistivity_times_mean_free_path_1e-16_ohm_m2": 37.3, "lowest_plasma_frequency_eV": 1.39, "highest_plasma_frequency_eV": 2.01, "resistivity_times_mean_free_path_along_best_axis_1e-16_ohm_m2": 28.2, "resistivity_times_mean_free_path_along_worst_axis_1e-16_ohm_m2": 49.3, "spin_polarisation_of_current_percent": -8}, "ground_state": {"method": "r²SCAN", "program": "dft", "energy_above_hull_meV_per_atom": 65, "magnetic_order": "ferromagnetic", "kind_of_order_is_decided_in_this_method": false}, "notes_on_the_results": {"notes": ["The plasma frequency is 2.01 eV along b, 1.63 at 2° from a and 1.39 at 2° from the normal to the ab plane, with a root mean square of 1.70.", "The resistivity times λ is 28.2 × 10⁻¹⁶ Ω m² along b, 40.3 at 3° from a and 49.3 at 3° from the normal to the ab plane, with a harmonic mean of 37.3.", "The mean plasma frequency is 1.15 eV for the majority spin and 1.25 eV for the minority spin, which add in squares. In these sums the two spins have 0.46 and 0.38 states per eV and atom, with root-mean-square velocities of 1.79 and 2.15 × 10⁵ m/s. With one relaxation time, the current's spin polarisation is 8%, in favour of the minority spin.", "The remaining notes are on the crystal's structure and ground state.", "The magnetic order is undecided, since the lowest states are too close to rank with confidence. DFT often gives a metal weak moments that the real one lacks, so this one's may not be real."]}, "run_times": {"this_property": ["r²SCAN single point with band energies, 5 runs (10 atoms, 320 k-points, spin-polarised): from 2.8 min (bands at 320 k-points) to 3.5 min (bands at 551 k-points) on 16 vCPUs (AMD EPYC), summing to 16 min.", "BoltzTraP2, band interpolation and Boltzmann transport, 3 runs (10 atoms): from 4 s (16 bands, 82 irreducible k-points) to 6 s (17 bands, 551 irreducible k-points) on 4 vCPUs (AMD EPYC), summing to 14 s.", "Together these used 4.3 vCPU-hours."]}}